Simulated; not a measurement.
{"formula": "BaAg2SiSe3S", "space_group": "P1", "property": "dielectric response", "method": {"name": "r²SCAN perturbation theory for the field, and r²SCAN+rVV10 finite displacements for the vibrations, at 0 K", "program": "dft", "known_error": "In our tests against measurements, in r²SCAN, electronic permittivities over 5, in transition metals' compounds, were typically 16% too high (12 crystals), and static ones under 20 in those compounds were 13% off (10, mostly measured at room temperature)."}, "notes": ["In our tests on crystals that have gaps under 1.5 eV and no Pb or Bi, the electronic permittivity was up to 40% off.", "The indices and the reflectance, at normal incidence, hold well below the gap and above the vibrations, and the polarisability is by Clausius and Mossotti's relation. A single permittivity is a mean over directions, and the single index and the reflectance follow from the mean electronic permittivity. The principal indices are listed lowest first, and the birefringence is their spread.", "Tensors have x along a and y in the plane of a and b, and a Born tensor is that of the atom at its site's listed position, with a row for each direction of the field. An element's sites are numbered in the structure's order.", "The listed frequencies are harmonic, at Γ and transverse, with each degenerate set given once. Stability away from Γ wasn't calculated.", "The static permittivity is for a cell that keeps its shape, so it leaves out any part from a piezoelectric strain.", "The remaining notes are on the crystal's structure and ground state.", "r²SCAN+rVV10 puts Cu's and Ag's filled d levels too high, so such a compound's gap is typically 0.6 to 1.1 eV too narrow, and can close."], "caution": "Some of these results are doubtful; see the notes after them.", "structure": {"cell": {"a": 6.339, "b": 6.43, "c": 6.42, "alpha": 112.78, "beta": 114.26, "gamma": 101.07}, "sites": [["Ag", "1a", 0, 0, 0], ["Ag", "1a", 0.3669, 0.3692, 0.9712], ["Ba", "1a", 0.1791, 0.6934, 0.476], ["Si", "1a", 0.6983, 0.1868, 0.4789], ["Se", "1a", 0.3526, 0.8413, 0.1019], ["Se", "1a", 0.6511, 0.5294, 0.4799], ["Se", "1a", 0.7193, 0.2191, 0.8541], ["S", "1a", 0.0312, 0.1668, 0.4844]], "relaxed_in": "r²SCAN+rVV10", "starting_structure": "a calculated one from the Open Quantum Materials Database"}, "values": {"static_permittivity": 11.6, "electronic_permittivity": 6.39, "ionic_permittivity": 5.18, "refractive_index": 2.53, "principal_refractive_indices": [2.415, 2.544, 2.62], "birefringence": 0.205, "reflectance_below_the_gap": 0.188, "electronic_polarisability_Å3_per_formula_unit": 30.6, "static_permittivity_tensor": [[10.9, -1.0, -0.9], [-1.0, 11.5, 1.2], [-0.9, 1.2, 12.3]], "electronic_permittivity_tensor": [[6.27, -0.4, 0.19], [-0.4, 6.21, -0.08], [0.19, -0.08, 6.68]], "born_charges_e": [{"site": "Ag1", "mean": 1.06, "tensor": [[0.97, -0.28, -0.04], [-0.29, 0.8, 0.1], [0.11, 0.03, 1.41]]}, {"site": "Ag2", "mean": 1.14, "tensor": [[1.2, -0.35, 0.07], [-0.37, 1.04, -0.07], [-0.05, -0.01, 1.19]]}, {"site": "Ba", "mean": 2.79, "tensor": [[2.85, 0.18, -0.2], [0.19, 2.82, 0.16], [-0.16, 0.17, 2.7]]}, {"site": "Si", "mean": 2.73, "tensor": [[2.75, 0.12, 0.23], [0.1, 2.75, -0.15], [0.19, -0.2, 2.71]]}, {"site": "Se1", "mean": -1.86, "tensor": [[-1.34, -0.17, -0.23], [-0.06, -1.81, -0.17], [-0.14, -0.28, -2.43]]}, {"site": "Se2", "mean": -1.92, "tensor": [[-1.89, 0.38, -0.08], [0.38, -2.34, -0.24], [-0.18, 0.01, -1.55]]}, {"site": "Se3", "mean": -1.87, "tensor": [[-1.68, -0.12, 0.06], [-0.2, -1.5, 0.26], [0.24, 0.13, -2.42]]}, {"site": "S", "mean": -2.07, "tensor": [[-2.85, 0.24, 0.19], [0.26, -1.75, 0.11], [-0.02, 0.16, -1.61]]}], "infrared_active_frequencies_cm-1": [37, 44, 46, 49, 56, 74, 99, 108, 116, 122, 136, 149, 155, 164, 189, 202, 246, 269, 401, 410, 496], "permittivity_that_each_adds": [0.13, 0.09, 0.07, 0.31, 0.29, 1.4, 0.5, 0.69, 0.47, 0.15, 0.08, 0.02, 0.01, 0.05, 0.14, 0.09, 0.1, 0.01, 0.21, 0.18, 0.18], "other_optical_frequencies_cm-1": [], "highest_polar_longitudinal_frequency_cm-1": 517}, "ground_state": {"method": "r²SCAN+rVV10", "program": "dft", "energy_above_hull_meV_per_atom": 8, "magnetic_order": "none"}, "notes_on_the_results": {"notes": ["The least direct gap is only 1.12 eV in r²SCAN+rVV10, whose gaps are usually too narrow, so the electronic permittivity and the figures that grow with it may be too large. In our tests r²SCAN's ε∞ was 7% above measurement in GaAs, but 29% in Cu₂O, whose band edge has d states.", "Of the 5.18 that the ions add to the mean permittivity, 1.40 comes from the vibration at 74 cm⁻¹ (kinetic energy 58% Ag, 26% Se and 12% Ba), 0.69 from that at 108 cm⁻¹ (40% Ba, 36% Se and 11% Ag) and 0.50 from that at 99 cm⁻¹ (35% Se, 27% Ba and 26% Ag). The lowest vibration that adds 0.1 or more is at 37 cm⁻¹ (36% Ba, 35% Ag and 27% Se), and adds 0.13. The polar vibrations' mean frequency, weighted by what each adds and taken over inverse squares, is 79 cm⁻¹.", "The lowest optical vibration's kinetic energy is 36% Ba, 35% Ag and 27% Se, and the highest one's 60% Si and 39% S."]}, "run_times": {"this_property": ["r²SCAN+rVV10 finite-difference Γ-point phonons with their ground state (8 atoms, 5×5×5 k-mesh): 3.8 min on 16 vCPUs (AMD EPYC).", "r²SCAN DFPT permittivity and Born charges with their ground state (8 atoms, 5×5×5 k-mesh, further k-points of its own for the field's response): 51 s on 16 vCPUs (AMD EPYC).", "Together these used 75 vCPU-minutes."]}}